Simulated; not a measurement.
{"formula": "LiBH4", "space_group": "Pnma", "property": "Bader charges", "method": {"name": "r²SCAN, with Bader's analysis of the density", "program": "our DFT code", "known_error": "In our tests on over 100 crystals, our DFT code's and VASP's mean charges of an element differed by 0.01 e in the median, and by about 0.3 e at most, in perchlorates, where our DFT code's match a calculation with all the electrons."}, "notes": ["A Bader charge is not an oxidation state: in a salt it's usually smaller, and in an alloy it also counts how the atoms share the space.", "Our own script averages the atoms' charges, and gives any maximum of the density on a bond between two like atoms of a non-metal or metalloid to those atoms.", "The remaining notes are on the crystal's structure and ground state.", "The gap in r²SCAN is typically 20 to 30% too narrow, by our tests."], "values": {"mean_charges_e": {"Li": 0.91, "B": 1.77, "H": -0.67}, "mean_basin_volumes_Å3": {"Li": 3.6, "B": 3.7, "H": 10.8}}, "structure": {"cell": {"a": 7.189, "b": 4.369, "c": 6.548}, "sites": [["Li", "4c", 0.1563, 0.25, 0.1138], ["B", "4c", 0.3105, 0.25, 0.4257], ["H", "4c", 0.4038, 0.25, 0.2695], ["H", "4c", 0.4105, 0.25, 0.5757], ["H", "8d", 0.2099, 0.0258, 0.4243]], "relaxed_in": "r²SCAN", "starting_structure": "a calculated one from the Materials Project"}, "ground_state": {"method": "r²SCAN", "program": "our DFT code", "energy_above_hull_meV_per_atom": 0, "magnetic_order": "none"}, "run_times": {"this_property": ["Our DFT code, r²SCAN single point with Bader charges (24 atoms, 200 k-points): 19 s on 4 vCPUs (AMD EPYC)."]}}